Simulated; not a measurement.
{"formula": "Ba4GeSi", "space_group": "R-3m", "property": "spin–orbit splittings at the band edges", "method": {"name": "r²SCAN with spin–orbit coupling", "program": "dft", "known_error": "In our tests on 11 semiconductors with no atom heavier than tellurium, r²SCAN's split-off energies were typically 5% under the measured ones (in Carrier and Wei, arXiv:cond-mat/0403409), while its gaps are usually too narrow, and its spin splittings have had only one test against measurement (Sakano et al., arXiv:1205.3005)."}, "notes": ["The bands, and so the gap, were made self-consistent with spin–orbit coupling, with no atom moved.", "The crystal has an inversion, which with time reversal keeps every level twofold, so no band's spins are split.", "Coordinates of k are in the reciprocal axes of the conventional cell."], "caution": "The crystal's structure or ground state is in some doubt; see the notes after the results.", "values": {"r²SCAN_gap_without_the_coupling_eV": 0.18, "r²SCAN_gap_with_the_coupling_eV": 0.14, "valence_top_at": "zone-boundary point k = (0, 0.5, 1)", "conduction_bottom_at": "zone-boundary point k = (0, 0.5, 1)", "valence_spin_splitting_meV": 0, "valence_spin_splitting_coefficient_α_eV_Å": 0, "conduction_spin_splitting_meV": 0, "conduction_spin_splitting_coefficient_α_eV_Å": 0}, "structure": {"cell": {"a": 5.66, "c": 27.731}, "sites": [["Ba", "6c", 0, 0, 0.1253], ["Ba", "6c", 0, 0, 0.3753], ["Ge", "3a", 0, 0, 0], ["Si", "3b", 0, 0, 0.5]], "relaxed_in": "r²SCAN", "starting_structure": "a guess, made by putting other elements into another crystal's structure, and relaxing or resizing it with learned potentials"}, "ground_state": {"method": "r²SCAN", "program": "dft", "energy_above_hull_meV_per_atom": 34, "magnetic_order": "none"}, "notes_on_the_results": {"notes": ["Without the coupling, neither edge is a threefold level that lies clear of the other bands, so no split-off energy is given.", "The remaining notes are on the crystal's structure and ground state.", "In r²SCAN, a gap as narrow as this crystal's is often half the real one, or less."]}, "run_times": {"this_property": ["r²SCAN+SOC single point with band energies (6 atoms, 64 k-points, with a search for the band edges over many further k-points): 7 s on 16 vCPUs (Intel Xeon)."]}}